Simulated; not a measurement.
{"formula": "Mg5Te4Se", "space_group": "P3m1", "property": "shifts of the vibrations at Γ with pressure", "method": {"name": "harmonic modes at Γ, from force constants by displacements in r²SCAN+rVV10, in cells with 2% less and more volume, with the shape and atoms relaxed", "program": "The DFT code, with our own scripts for the modes and their slopes", "known_error": "In our tests on 14 insulators without moments, half of 62 measured slopes, all under 10 cm⁻¹ per GPa, were met within 0.4, and nine in ten within 1.1."}, "notes": ["A Grüneisen parameter is −d ln ν/d ln V, and a slope is that times the frequency over the bulk modulus, both at zero pressure and 0 K.", "Under 50 cm⁻¹ neither a Grüneisen parameter nor a slope counts as a value, since a small error in the forces can change them much.", "In our tests, two codes' Grüneisen parameters differed by up to 0.15 for lines above 170 cm⁻¹, and mostly by up to 0.4 for those from 90 to 150, and none under 90 was compared. For a line near 90 cm⁻¹ that pressure softens fast, they were −5.9 and −4.4.", "Polar modes are taken at their transverse frequencies.", "The values leave out spin–orbit coupling.", "The remaining notes are on the crystal's structure and ground state.", "The gap in r²SCAN+rVV10 is typically 20 to 30% too narrow, by our tests.", "With spin–orbit coupling a gap in r²SCAN+rVV10 is usually too narrow, so it needn't be nearer the real one than the gap without."], "caution": "Some of these results are doubtful; see the notes after them.", "values": {"highest_mode_slope_cm-1_per_GPa": 8.1, "highest_mode_gruneisen_parameter": 1.03, "least_gruneisen_parameter_of_modes_from_50_cm-1": -1.2, "modes": [{"frequency_cm-1": 15, "symmetry": "E", "allowed_in": "Raman and infrared", "gruneisen_parameter": null, "slope_cm-1_per_GPa": null, "kinetic_energy_and_motion": "Te 69%, Mg 17%"}, {"frequency_cm-1": 16, "symmetry": "E", "allowed_in": "Raman and infrared", "gruneisen_parameter": null, "slope_cm-1_per_GPa": null, "kinetic_energy_and_motion": "Te 78%, Mg 16%"}, {"frequency_cm-1": 28, "symmetry": "E", "allowed_in": "Raman and infrared", "gruneisen_parameter": null, "slope_cm-1_per_GPa": null, "kinetic_energy_and_motion": "Te 73%, Mg 17%"}, {"frequency_cm-1": 28, "symmetry": "E", "allowed_in": "Raman and infrared", "gruneisen_parameter": null, "slope_cm-1_per_GPa": null, "kinetic_energy_and_motion": "Te 80%, Mg 16%"}, {"frequency_cm-1": 35, "symmetry": "E", "allowed_in": "Raman and infrared", "gruneisen_parameter": null, "slope_cm-1_per_GPa": null, "kinetic_energy_and_motion": "Te 82%, Mg 16%"}, {"frequency_cm-1": 36, "symmetry": "E", "allowed_in": "Raman and infrared", "gruneisen_parameter": null, "slope_cm-1_per_GPa": null, "kinetic_energy_and_motion": "Te 83%, Mg 16%"}, {"frequency_cm-1": 37, "symmetry": "A1", "allowed_in": "Raman and infrared", "gruneisen_parameter": null, "slope_cm-1_per_GPa": null, "kinetic_energy_and_motion": "Te 78%, Mg 16%"}, {"frequency_cm-1": 38, "symmetry": "E", "allowed_in": "Raman and infrared", "gruneisen_parameter": null, "slope_cm-1_per_GPa": null, "kinetic_energy_and_motion": "Te 84%, Mg 16%"}, {"frequency_cm-1": 39, "symmetry": "A1", "allowed_in": "Raman and infrared", "gruneisen_parameter": null, "slope_cm-1_per_GPa": null, "kinetic_energy_and_motion": "Te 67%, Mg 17%, Se 16%"}, {"frequency_cm-1": 49, "symmetry": "E", "allowed_in": "Raman and infrared", "gruneisen_parameter": null, "slope_cm-1_per_GPa": null, "kinetic_energy_and_motion": "Se 56%, Te 22%, Mg 21%"}, {"frequency_cm-1": 51, "symmetry": "E", "allowed_in": "Raman and infrared", "gruneisen_parameter": -1.2, "slope_cm-1_per_GPa": -1.5, "kinetic_energy_and_motion": "Se 48%, Te 32%, Mg 20%"}, {"frequency_cm-1": 71, "symmetry": "A1", "allowed_in": "Raman and infrared", "gruneisen_parameter": 0.9, "slope_cm-1_per_GPa": 1.6, "kinetic_energy_and_motion": "Te 84%"}, {"frequency_cm-1": 75, "symmetry": "A1", "allowed_in": "Raman and infrared", "gruneisen_parameter": 1.0, "slope_cm-1_per_GPa": 1.9, "kinetic_energy_and_motion": "Te 72%"}, {"frequency_cm-1": 98, "symmetry": "A1", "allowed_in": "Raman and infrared", "gruneisen_parameter": 0.9, "slope_cm-1_per_GPa": 2.2, "kinetic_energy_and_motion": "Te 89%"}, {"frequency_cm-1": 106, "symmetry": "A1", "allowed_in": "Raman and infrared", "gruneisen_parameter": 0.9, "slope_cm-1_per_GPa": 2.5, "kinetic_energy_and_motion": "Te 73%, Se 18%"}, {"frequency_cm-1": 119, "symmetry": "A1", "allowed_in": "Raman and infrared", "gruneisen_parameter": 0.9, "slope_cm-1_per_GPa": 2.6, "kinetic_energy_and_motion": "Te 94%"}, {"frequency_cm-1": 124, "symmetry": "A1", "allowed_in": "Raman and infrared", "gruneisen_parameter": 0.8, "slope_cm-1_per_GPa": 2.4, "kinetic_energy_and_motion": "Te 51%, Se 41%"}, {"frequency_cm-1": 135, "symmetry": "A1", "allowed_in": "Raman and infrared", "gruneisen_parameter": 0.7, "slope_cm-1_per_GPa": 2.2, "kinetic_energy_and_motion": "Se 50%, Te 44%"}, {"frequency_cm-1": 225, "symmetry": "E", "allowed_in": "Raman and infrared", "gruneisen_parameter": 2.27, "slope_cm-1_per_GPa": 12.7, "kinetic_energy_and_motion": "Mg 76%, Se 23%; stretches Mg–Se"}, {"frequency_cm-1": 225, "symmetry": "E", "allowed_in": "Raman and infrared", "gruneisen_parameter": 2.26, "slope_cm-1_per_GPa": 12.7, "kinetic_energy_and_motion": "Mg 77%, Se 23%; stretches Mg–Se"}, {"frequency_cm-1": 238, "symmetry": "A1", "allowed_in": "Raman and infrared", "gruneisen_parameter": 1.38, "slope_cm-1_per_GPa": 8.2, "kinetic_energy_and_motion": "Mg 85%"}, {"frequency_cm-1": 246, "symmetry": "E", "allowed_in": "Raman and infrared", "gruneisen_parameter": 1.58, "slope_cm-1_per_GPa": 9.7, "kinetic_energy_and_motion": "Mg 84%, Te 16%"}, {"frequency_cm-1": 247, "symmetry": "E", "allowed_in": "Raman and infrared", "gruneisen_parameter": 1.55, "slope_cm-1_per_GPa": 9.5, "kinetic_energy_and_motion": "Mg 85%, Te 15%"}, {"frequency_cm-1": 247, "symmetry": "E", "allowed_in": "Raman and infrared", "gruneisen_parameter": 1.51, "slope_cm-1_per_GPa": 9.3, "kinetic_energy_and_motion": "Mg 85%, Te 15%"}, {"frequency_cm-1": 248, "symmetry": "E", "allowed_in": "Raman and infrared", "gruneisen_parameter": 1.48, "slope_cm-1_per_GPa": 9.2, "kinetic_energy_and_motion": "Mg 85%, Te 15%"}, {"frequency_cm-1": 249, "symmetry": "E", "allowed_in": "Raman and infrared", "gruneisen_parameter": 1.42, "slope_cm-1_per_GPa": 8.8, "kinetic_energy_and_motion": "Mg 85%"}, {"frequency_cm-1": 249, "symmetry": "E", "allowed_in": "Raman and infrared", "gruneisen_parameter": 1.45, "slope_cm-1_per_GPa": 9.0, "kinetic_energy_and_motion": "Mg 84%, Te 16%"}, {"frequency_cm-1": 250, "symmetry": "E", "allowed_in": "Raman and infrared", "gruneisen_parameter": 1.43, "slope_cm-1_per_GPa": 8.9, "kinetic_energy_and_motion": "Mg 84%, Te 16%"}, {"frequency_cm-1": 250, "symmetry": "E", "allowed_in": "Raman and infrared", "gruneisen_parameter": 1.42, "slope_cm-1_per_GPa": 8.8, "kinetic_energy_and_motion": "Mg 84%, Te 16%"}, {"frequency_cm-1": 270, "symmetry": "A1", "allowed_in": "Raman and infrared", "gruneisen_parameter": 1.0, "slope_cm-1_per_GPa": 6.7, "kinetic_energy_and_motion": "Mg 94%"}, {"frequency_cm-1": 274, "symmetry": "A1", "allowed_in": "Raman and infrared", "gruneisen_parameter": 1.05, "slope_cm-1_per_GPa": 7.2, "kinetic_energy_and_motion": "Mg 91%"}, {"frequency_cm-1": 276, "symmetry": "A1", "allowed_in": "Raman and infrared", "gruneisen_parameter": 1.2, "slope_cm-1_per_GPa": 8.2, "kinetic_energy_and_motion": "Mg 96%"}, {"frequency_cm-1": 279, "symmetry": "A1", "allowed_in": "Raman and infrared", "gruneisen_parameter": 1.17, "slope_cm-1_per_GPa": 8.2, "kinetic_energy_and_motion": "Mg 94%"}, {"frequency_cm-1": 284, "symmetry": "A1", "allowed_in": "Raman and infrared", "gruneisen_parameter": 1.15, "slope_cm-1_per_GPa": 8.1, "kinetic_energy_and_motion": "Mg 91%"}, {"frequency_cm-1": 289, "symmetry": "A1", "allowed_in": "Raman and infrared", "gruneisen_parameter": 1.12, "slope_cm-1_per_GPa": 8.0, "kinetic_energy_and_motion": "Mg 88%"}, {"frequency_cm-1": 292, "symmetry": "A1", "allowed_in": "Raman and infrared", "gruneisen_parameter": 1.1, "slope_cm-1_per_GPa": 8.0, "kinetic_energy_and_motion": "Mg 86%"}, {"frequency_cm-1": 312, "symmetry": "A1", "allowed_in": "Raman and infrared", "gruneisen_parameter": 1.06, "slope_cm-1_per_GPa": 8.2, "kinetic_energy_and_motion": "Mg 83%; stretches Mg–Se"}, {"frequency_cm-1": 317, "symmetry": "A1", "allowed_in": "Raman and infrared", "gruneisen_parameter": 1.03, "slope_cm-1_per_GPa": 8.1, "kinetic_energy_and_motion": "Mg 82%, Se 16%; stretches Mg–Se"}], "bulk_modulus_GPa": 40, "percent_change_of_axes_for_1_percent_of_volume": {"a": 0.34, "c": 0.33}}, "structure": {"cell": {"a": 4.49, "c": 36.491}, "sites": [["Mg", "1a", 0, 0, 0], ["Mg", "1a", 0, 0, 0.1911], ["Mg", "1a", 0, 0, 0.3821], ["Mg", "1a", 0, 0, 0.5881], ["Mg", "1a", 0, 0, 0.794], ["Mg", "1b", "1/3", "2/3", 0.0878], ["Mg", "1b", "1/3", "2/3", 0.2788], ["Mg", "1b", "1/3", "2/3", 0.4851], ["Mg", "1b", "1/3", "2/3", 0.691], ["Mg", "1b", "1/3", "2/3", 0.897], ["Te", "1a", 0, 0, 0.1145], ["Te", "1a", 0, 0, 0.3056], ["Te", "1a", 0, 0, 0.5115], ["Te", "1a", 0, 0, 0.7175], ["Te", "1a", 0, 0, 0.9234], ["Te", "1b", "1/3", "2/3", 0.4085], ["Te", "1b", "1/3", "2/3", 0.6145], ["Te", "1b", "1/3", "2/3", 0.8205], ["Se", "1b", "1/3", "2/3", 0.0175], ["Se", "1b", "1/3", "2/3", 0.2086]], "relaxed_in": "r²SCAN+rVV10", "starting_structure": "a calculated one from the Alexandria database"}, "ground_state": {"method": "r²SCAN+rVV10", "program": "dft", "energy_above_hull_meV_per_atom": 19, "magnetic_order": "none"}, "notes_on_the_results": {"notes": ["The lowest frequency is too near zero to tell whether the crystal would distort, since for such a vibration a real one under 20 cm⁻¹ can't be told from an imaginary one.", "In its harmonic spectrum, by frozen waves, a mode at Γ or on the zone's boundary is too soft, beside the calculation's noise, to be sure of its frequency or that it's real."]}, "run_times": {"this_property": ["r²SCAN+rVV10 relaxation in a fixed cell, 7 runs (20 atoms, 81 k-points): from 23 s (2 steps) to 40 s (4 steps) on 16 vCPUs (AMD EPYC), summing to 3.4 min.", "r²SCAN+rVV10 finite-difference Γ-point phonons with their ground state, 3 runs (20 atoms, 36 k-points): 3.6 to 5.2 min each on 16 vCPUs (AMD EPYC), summing to 14 min.", "Together these used 4.5 vCPU-hours."]}}